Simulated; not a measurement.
{"formula": "Sr3GeS4", "space_group": "Pmn2_1", "property": "electronic permittivity and Born charges", "method": {"name": "HSE06 perturbation theory, with the ions held, on the structure from r²SCAN+rVV10", "program": "dft", "known_error": "In our tests of HSE06 on 19 crystals without moments, the electronic permittivity was typically 2% from the measured one, and at worst 35% too low."}, "notes": ["The indices and the reflectance, at normal incidence, hold well below the gap and above the vibrations, and the polarisability is by Clausius and Mossotti's relation. A single permittivity is a mean over directions, and the single index and the reflectance follow from the mean electronic permittivity. The principal indices are listed lowest first, and the birefringence is their spread.", "Tensors have x along a and y in the plane of a and b, and a Born tensor is that of the atom at its site's listed position, with a row for each direction of the field. An element's sites are numbered in the structure's order.", "The structure's stability wasn't tested in HSE06.", "The remaining notes are on the crystal's structure and ground state.", "The gap in r²SCAN+rVV10 is typically 20 to 30% too narrow, by our tests."], "caution": "Some of these results are doubtful; see the notes after them.", "structure": {"cell": {"a": 11.847, "b": 5.963, "c": 5.966}, "sites": [["Sr", "2a", 0, 0.2444, 0], ["Sr", "4b", 0.2499, 0.249, 0.4967], ["Ge", "2a", 0, 0.7767, 0.4672], ["S", "2a", 0, 0.1764, 0.4975], ["S", "2a", 0, 0.7471, 0.068], ["S", "4b", 0.2487, 0.7496, 0.4949]], "relaxed_in": "r²SCAN+rVV10", "starting_structure": "a calculated one from the Alexandria database"}, "values": {"electronic_permittivity": 5.06, "refractive_index": 2.25, "principal_refractive_indices": [2.221, 2.225, 2.299], "birefringence": 0.078, "reflectance_below_the_gap": 0.148, "electronic_polarisability_Å3_per_formula_unit": 28.9, "electronic_permittivity_tensor": [[5.28, 0, 0], [0, 4.93, 0], [0, 0, 4.95]], "born_charges_e": [{"site": "Sr1", "mean": 2.5, "tensor": [[2.68, 0, 0], [0, 2.4, -0.07], [0, -0.08, 2.41]]}, {"site": "Sr2", "mean": 2.34, "tensor": [[2.18, 0.04, 0.07], [0.21, 2.42, 0.01], [0.32, 0, 2.42]]}, {"site": "Ge", "mean": 2.46, "tensor": [[3.13, 0, 0], [0, 2.09, 0.46], [0, 0.45, 2.17]]}, {"site": "S1", "mean": -2.28, "tensor": [[-1.95, 0, 0], [0, -3.03, -0.12], [0, -0.24, -1.86]]}, {"site": "S2", "mean": -2.3, "tensor": [[-1.95, 0, 0], [0, -1.85, -0.23], [0, -0.12, -3.09]]}, {"site": "S3", "mean": -2.53, "tensor": [[-3.14, 0.02, -0.05], [0.14, -2.23, -0.01], [-0.28, -0.01, -2.24]]}]}, "ground_state": {"method": "r²SCAN+rVV10", "program": "dft", "energy_above_hull_meV_per_atom": 56, "magnetic_order": "none"}, "notes_on_the_results": {"notes": ["Those differ slightly, which adds to the error of any difference between the runs, and can by itself fail a check.", "The field's k-mesh was a little too coarse. So HSE06's response is corrected by two thirds of the change that r²SCAN shows from that mesh to a converged one, since HSE06's electronic permittivity changed by about that share in our tests. Uncorrected, the mean electronic permittivity is 4.99."]}, "run_times": {"this_property": ["HSE06 single point (16 atoms, 18 k-points): 15 s on 16 vCPUs (AMD EPYC).", "HSE06 DFPT permittivity and Born charges with their ground state (16 atoms, 18 k-points): 9.6 min on 32 vCPUs (AMD EPYC).", "r²SCAN DFPT permittivity and Born charges with their ground state (16 atoms, 18 k-points): 64 s on 16 vCPUs (AMD EPYC).", "r²SCAN DFPT permittivity and Born charges with their ground state (16 atoms, 48 k-points, further k-points of its own for the field's response): 51 s on 16 vCPUs (AMD EPYC).", "Together these used 5.7 vCPU-hours."]}}